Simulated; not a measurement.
{"fragment": "SiH3", "formula": "SiH3", "covered_by": "N(CH3)2*, 5 in the cell, or 4.0 a nm²", "face": "tetragonal WSi₂(112)", "about": "Part of a network of reactions for the thermal atomic layer deposition of WSi2 on itself. The slab was cut from the crystal at rev-vdW-DF2's lattice (a = 3.226, c = 7.858 Å), and is 8.4 Å thick, with its lowest 57% of atoms held and Si outermost. In rev-vdW-DF2 it had the lowest surface energy of 19 endings of 9 low-index faces that aren't polar, each in its smallest cell, at chemical potentials midway between those of the film's equilibria with its two neighbouring solids. In rev-vdW-DF2's tests of this slab with Cl, CO and an adatom, a finer k-mesh than the energies' moved an energy of adsorption by up to 0.005 eV (0.3%), a wider cell (where the site was the same) by 0.04 eV (2.4%), and more held layers by 0.09 eV (5.5%), where the percentages are of those energies' mean size. Its outer atoms shift off their symmetric places, in patterns that lie within 0.02 eV a cell of one another. The film is taken to be this form of the crystal, though it may grow in another, or be amorphous.", "method": "Plane-wave PAW DFT in our DFT code. rev-vdW-DF2 made the structures and vibrations, from starts that learned potentials proposed, and r²SCAN+rVV10, optB88-vdW and RPBE are single points on those structures. optB88-vdW is close kin to rev-vdW-DF2, so their agreement shows little. RPBE has no dispersion, so it binds large fragments too weakly, to the slab and to each other. A star marks what is adsorbed. Energies are electronic, with no zero-point energy unless they say so. PET-MAD ran with D3 dispersion. The slab is W24Si60, with its lowest 48 atoms held, in a cell of 1.24 nm² by 25 Å, with a dipole correction. Its k-mesh is 2×2 shifted for structures and 3×3 for energies, which are extrapolated from a Gaussian smearing of 0.2 eV. Each energy had a search for lower electronic states. rev-vdW-DF2's also tested for a magnet, and the other methods have spin only where it found one. In a bond or a structure the slab's atoms are marked (s) and the layer's (l), and z is from the slab's highest atom under the layer alone. Atoms count as bonded within 1.22 times the sum of their covalent radii plus 0.1 Å, and hollows of different stacking aren't told apart. Wavenumbers are with the slab held still, so by the reduced mass the stretch of a bond to one of its atoms is too low, by up to about half where that atom is much the lighter. The layer is held still too, so the stretch of a heavy atom's bond to one of its light atoms can be several times too low. The layer's copies are spectators, and whatever the equation names is added to them. Every structure has that same count, which stay whole on the slab but are arranged anew, and its energy is taken against the layer alone, as its own search arranged it, which needn't be the lowest way. What is added can squeeze the spectators into the rest of a small cell, which can cost more than on a wide face at this coverage. Only a metal atom that is added, bare or in a complex, may bond to spectators, and not if one of its ligands is their like. Any other bond to one counts as another species, and so as another step. Whether such a layer would form, or last at a process's temperature, isn't tested here.", "the_layer_alone_in_rev-vdW-DF2": {"copies_by_their_bonds": {"N to 1 Si": 5}}, "known_errors": ["Against 9 binding energies of H, O and small molecules on Ru, Rh and Ir, derived from measurements, the mean absolute error was 0.33 eV (29% of the mean size) in rev-vdW-DF2, 0.49 (43%) in r²SCAN+rVV10, 0.33 (29%) in optB88-vdW and 0.29 (25%) in RPBE. In rev-vdW-DF2, all of them were too strong. RPBE's error is mostly that of NH₃ and two alkanes, which it binds too weakly or not at all. In rev-vdW-DF2, 7 differences between them of over 0.2 eV (0.61 on average) were 25% off, and 100% had the right sign. So rev-vdW-DF2 missed our pass mark (0.2 eV and 25%, with differences under 50% off and 85% right in sign). Trends between faces are barely tested. No measured case had a halogen, a precursor or a large ligand, or was on Mo or a compound.", "That check is of clean faces. Among spectators only two values were checked, water's binding among O on Ru and CO's barrier to burning among O on Rh (with 0.44 of a layer, against the measured 0.5), and the mean absolute error was 0.18 eV (20% of the mean size) in rev-vdW-DF2, 0.33 (37%) in r²SCAN+rVV10, 0.18 (21%) in optB88-vdW and 0.27 (30%) in RPBE. These are too few for a pass.", "A lower arrangement may exist. A fragment that is no step's reactant has seldom had such a start.", "Of 161 random states and tops on covered faces, a search twice as long from another seed found one lower by over 0.1 eV for 29 (18%), by 1.12 eV at most, and only a higher one for 25. It found one for 1 of the 2 that had none.", "In 14 random cases with no spin in the narrower cells, VASP's r²SCAN+rVV10 gave the saddles' heights over their two ends within 0.008 eV of this program's on average (1.0% of their mean size), and 0.04 eV at worst."], "search": "The learned potential PET-MAD relaxed 68 starts, and then 48 changes to the lowest. Some were set aside, as it bonded to a spectator (7 starts); it broke up (2 starts); one of the slab's atoms left its site (1 start). Another learned potential relaxed the lowest again. DFT relaxed 4 of the proposed structures.", "reaction": "SiH4(g) → SiH3* + 0.5 H2(g)", "its_energy_eV": {"covered": {"rev-vdW-DF2": -0.42, "r²SCAN+rVV10": -0.49, "optB88-vdW": -0.47, "RPBE": 0.38, "range": "0.87 eV, 198% of their mean size (0.07 eV without RPBE)", "signs": "differ, but only by RPBE's"}, "clean": {"rev-vdW-DF2": -0.83, "r²SCAN+rVV10": -0.9, "optB88-vdW": -0.84, "RPBE": -0.55}}, "rise_from_the_clean_face_eV": {"rev-vdW-DF2": 0.41, "r²SCAN+rVV10": 0.41, "optB88-vdW": 0.37, "RPBE": 0.93, "range": "0.56 eV, 106% of their mean size (0.04 eV without RPBE)", "signs": "agree"}, "in_rev-vdW-DF2": {"bonded": "Si to 1 Si", "bonded_on_the_clean_face": "Si to 1 Si", "bonds_to_the_slab_Å": {"Si1–Si(s)": [2.37]}, "own_bonds_Å": {"Si1–H2": 1.49, "Si1–H3": 1.49, "Si1–H4": 1.5}, "bader_charge_e": -0.08, "bader_charges_e": {"Si1": 1.88, "H2": -0.65, "H3": -0.65, "H4": -0.65}, "work_function_eV": {"the_layer_alone": 3.69, "with_it": 3.85}, "wavenumbers_cm-1": "96 129 250 286 466 486 833 904 944 2099 2155 2161", "to_the_nearest_spectators_Å": ["H2–H(l) 2.28", "H3–H(l) 2.34", "Si1–H(l) 2.94"], "structure_Å": "Si1 0.00 0.00 2.27; H2 0.11 1.45 2.61; H3 -1.42 -0.37 2.53; H4 0.85 -0.75 3.26; Si(s) 0.55 -0.33 -0.02; H(l) -1.34 3.07 3.29; H(l) -3.58 0.03 1.72; H(l) 1.96 2.18 2.00"}, "doubts": ["Some of these results are doubtful; see the notes after them."], "notes_on_the_results": {"doubts": ["In rev-vdW-DF2 2 of 3 starts of SiH3* on the clean face didn't stay as they were. The lowest of those became SiH2* + H*, 0.44 eV below the given state, which may be short-lived."]}, "run_times": ["a search for a fragment's layers with the learned potential PET-MAD (165 atoms): 5,395 s on 16 vCPUs (AMD EPYC).", "anneals by molecular dynamics, and relaxations with a learned potential, and not DFT (129 atoms): 86 s on one shared H100.", "relaxations with a learned potential, and not DFT, 2 runs (129 to 133 atoms): 1 to 2 s each on one shared H100.", "rev-vdW-DF2 relaxation of a slab in our DFT code, 9 runs (129 to 133 atoms): 119 to 363 s each on 16 vCPUs (AMD EPYC).", "rev-vdW-DF2 single point on a slab in our DFT code, with a search for lower electronic states, 3 runs (129 to 133 atoms): 35 to 332 s each on 16 vCPUs (AMD EPYC, Intel Xeon).", "a search for a fragment's poses with the learned potential PET-MAD (88 atoms): 167 s on 16 vCPUs (AMD EPYC).", "a search for a fragment's poses among spectators with the learned potential PET-MAD (133 atoms): 734 s on 16 vCPUs (Intel Xeon).", "r²SCAN+rVV10 single point on a slab in our DFT code, with a search for lower electronic states, 2 runs (129 to 133 atoms): 169 to 172 s each on 16 vCPUs (AMD EPYC, Intel Xeon).", "optB88-vdW single point on a slab in our DFT code, with a search for lower electronic states, 2 runs (129 to 133 atoms): 47 to 59 s each on 16 vCPUs (AMD EPYC).", "RPBE single point on a slab in our DFT code, with a search for lower electronic states, 2 runs (129 to 133 atoms): 31 to 60 s each on 16 vCPUs (AMD EPYC).", "rev-vdW-DF2 force constants of an adsorbate by finite differences in our DFT code (133 atoms): 377 s on 16 vCPUs (AMD EPYC)."]}